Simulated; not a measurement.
{"formula": "MgB12C2", "space_group": "Imma", "property": "point defect", "of": {"defect": "interstitial H"}, "method": {"name": "HSE06 supercell at one k-point, with the atoms held where r²SCAN left them after a search in PBEsol, and corrected for its size", "program": "VASP 6.6.1, with our DFT code for the band gap and the permittivities, and pydefect 0.10.1 for the correction", "known_error": "Hydrogen's levels were 0.09 eV from measured ones on average in eight semiconductors."}, "notes": ["Charges from +1 to −1 were calculated, in a supercell of 120 atoms whose images lie 9.7 Å apart. There, at one mean-value k-point, away from Γ, VASP relaxed twelve defect structures with PBEsol, and then, with r²SCAN, the best at each charge that the defect held. A relaxation stops, often at its first step in the second functional, once it is predicted to gain under 4 meV more in the first or 8 meV in the second, and that gain is counted. One that runs out of steps may have up to 50 meV left. The size correction (after Kumagai and Oba) uses a static permittivity of 10.1 to 14.4 by axis.", "Only its likeliest places were calculated, so a lower one may have been missed. Only the nearest neighbours are listed, so longer bonds may be left out.", "The remaining notes are on the crystal's structure and ground state.", "The gap in r²SCAN is typically 20 to 30% too narrow, by our tests."], "caution": "Some of these results are doubtful; see the notes after them.", "values": {"host_band_gap_eV": 2.94, "stable_charges": null, "transition_levels": [{"charges": "+1/-1", "above_valence_band_eV": null, "below_conduction_band_eV": null}]}, "structure": {"cell": {"a": 5.603, "b": 9.802, "c": 7.916}, "sites": [["Mg", "4e", 0, 0.25, 0.1379], ["B", "8h", 0, 0.0936, 0.6814], ["B", "8h", 0, 0.1671, 0.4794], ["B", "16j", 0.1615, 0.0641, 0.3396], ["B", "16j", 0.2396, 0.085, 0.948], ["C", "8h", 0, 0.1619, 0.871]], "relaxed_in": "r²SCAN", "starting_structure": "a calculated one from the Materials Project"}, "ground_state": {"method": "r²SCAN", "program": "our DFT code", "energy_above_hull_meV_per_atom": 0, "magnetic_order": "none"}, "notes_on_the_results": {"notes": ["VASP then ran HSE06 on two of the defect's structures and on the perfect cell, with the atoms held. Those are the states that were stable in r²SCAN or might become so, and the hybrid hasn't tested any other charge. The valence-band top is the perfect cell's highest level, moved by r²SCAN's step from its k-point to the true top, and the gap of 2.9 eV is HSE06's by our DFT code.", "As the Fermi level rises through the gap, the defect's charge seems to go from +1 to −1. (+1/−1) isn't settled: at a charge of 0, not every starting structure settled in the search for a distortion that traps its electron. Whatever that state's energy, the charges +1 and −1 cross 2.80 eV above the valence-band top and 0.14 eV below the conduction-band bottom, so the donor level is at least that deep. The charge of −1 may not be stable at all, since the state at a charge of 0 may lie lower.", "Counting from the valence-band top, the study from r²SCAN's energies, in the same gap, has (+1/−1) unsettled at 2.82 eV.", "At a charge of +1, it has 1 C at 1.16 Å and 1 B at 1.34 Å. At a charge of −1, it has 1 B at 1.27 Å.", "Not every starting structure settled in the search for a distortion that traps an electron at a charge of +1, so a lower state at a charge of 0 may have been missed.", "HSE06 often makes so wide a gap too narrow, by a few tenths of an eV or, in the widest, by over 2 eV, so levels may lie further from one edge or both than is given, and one just inside the true gap may be missed."]}, "run_times": {"this_property": ["Our DFT code, r²SCAN single point (30 atoms, 45 k-points): 6 s on 4 vCPUs (AMD EPYC).", "Our DFT code, HSE06 single point with band energies (30 atoms, 45 k-points, bands at 8 k-points): 70 s on 16 vCPUs (AMD EPYC).", "Our DFT code, r²SCAN single point with band energies (30 atoms, 75 k-points, bands at 4 k-points): 7 s on 4 vCPUs (AMD EPYC).", "Our DFT code, r²SCAN DFPT Γ-point phonons, permittivity and Born charges with their ground state (30 atoms, 75 k-points, further k-points of its own for the field's response): 52 s on 16 vCPUs (AMD EPYC).", "pydefect, finite-size charge corrections, 18 runs: 2 to 4 s each on 4 vCPUs, summing to 54 s.", "Its runs, timed or not, include those on the perfect crystal, and the semilocal search for the defect's structures."]}}